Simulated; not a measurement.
{"formula": "BaCu4Ga2", "space_group": "I4/mcm", "property": "relaxed structure and formation energy", "method": {"name": "r²SCAN", "program": "dft", "known_error": "On alloys and other crystals with few anions or none in our tests, it missed measured formation enthalpies by 0.05 eV per atom and volumes by 1.5% on average. Its competing phases and elements may have used any of our builds. Put on one zero, their energies agreed within 0.13 meV per atom in nine of ten, but about one magnetic run in fifty ended in another state."}, "notes": ["A learned potential took the relaxation's first steps, and DFT finished it. No distortion of lower symmetry was looked for, except any that an order of spins or orbitals brings, so the crystal may be unstable against one.", "The hull is built from a list of measured and predicted phases of these elements, in the same method. Most of those were relaxed by a learned potential and then loosely by DFT, which in a few left the potential's cell as it was.", "In our tests the cohesive energies of 22 transition metals missed by 0.4 eV per atom on average, and a compound carries its elements' errors in proportion.", "The states at the Fermi level are averaged over about 0.1 eV.", "The formation energy is relative to bcc Ba, fcc Cu and α-Ga.", "Our list of phases has no other structure of this formula, so none was compared."], "values": {"formation_energy_eV_per_atom": -0.174, "energy_above_hull_meV_per_atom": 73, "cohesive_energy_eV_per_atom": 3.5, "band_gap_eV": 0.0, "states_at_fermi_level_per_eV_per_atom": 0.49, "unenhanced_sommerfeld_coefficient_mJ_per_K2_per_mol_of_atoms": 1.15, "density_g_per_cm3": 7.38, "volume_Å3_per_atom": 17.06, "magnetic_order": "none", "dimensions_of_bonding": 3, "is_polar": false, "nearest_neighbours_Å": {"Cu–Cu": 2.4, "Cu–Ga": 2.53, "Ba–Cu": 3.19}, "neighbours": {"Ba": "8 Cu at 3.19 Å, 8 Ga at 3.55 Å and 2 Ba at 3.72 Å", "Cu": "5 Cu (3 at 2.40 to 2.54 and 2 at 2.92 to 3.06 Å), 4 Ga (1 at 2.53 and 3 at 2.64 Å) and 2 Ba at 3.19 Å", "Ga": "8 Cu (2 at 2.53 and 6 at 2.64 Å) and 4 Ba at 3.55 Å"}, "shortest_distances_of_other_pairs_Å": {"Ga–Ga": 3.57}, "lowest_mixture_of_other_formulas": [{"formula": "Cu", "share_of_atoms": 0.571}, {"formula": "BaGa2", "space_group": "P6/mmm", "share_of_atoms": 0.429, "formation_energy_eV_per_atom": -0.577, "structure_is_from": "the Materials Project"}], "energy_above_that_mixture_meV_per_atom": 73}, "structure": {"cell": {"a": 8.01, "c": 7.446}, "sites": [["Ba", "4a", 0, 0, 0.25], ["Cu", "16l", 0.1352, 0.6352, 0.1614], ["Ga", "8h", 0.3423, 0.8423, 0]], "relaxed_in": "r²SCAN", "before_relaxation": {"source": "a calculated one from the Alexandria database", "space_group": "I4/mcm", "cell": {"a": 8.1, "c": 7.547}, "sites": [["Ba", "4a", 0, 0, 0.25], ["Cu", "16l", 0.135, 0.635, 0.161], ["Ga", "8h", 0.3408, 0.8408, 0]]}}, "notes_on_the_results": {"notes": ["No lower state came from starting with parallel spins."]}, "run_times": {"relaxation_and_ground_state": ["The learned potential PET-MAD, first guess at the structure, which DFT may not use (14 atoms): 15 s on 4 vCPUs (AMD EPYC).", "r²SCAN single point, 5 runs (14 atoms): from 15 s (45 k-points, spin-polarised) to 41 s (192 k-points, spin-polarised, light settings) on 4 vCPUs (Intel Xeon), summing to 2.5 min.", "r²SCAN relaxation, 2 runs (14 atoms, 4 steps): 9 s (192 k-points) and 12 s (8×8×8 k-mesh) on 16 vCPUs (AMD EPYC).", "r²SCAN single point with band energies (14 atoms, 192 k-points, bands at 94 k-points): 12 s on 16 vCPUs (AMD EPYC).", "Together these used 20 vCPU-minutes."]}}